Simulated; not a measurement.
{"series": "Core levels after adsorption of PH3 on the bare (110) faces of zinc-blende semiconductors", "what_changes": "the compound", "about": "These values are gathered from the members' own records, and the series may have further members that aren't given here. A pair of members is compared in the methods that have both. The methods disagree on it if two put it in opposite orders, each by more than any stated margin, and it's otherwise too close to tell if one is within that margin. Signs are counted likewise. A percentage is null where the mean size is within the margin. Agreement between methods doesn't show that they're right.", "quantities": [{"quantity": "P 2p3/2 binding energy from the clean face's vacuum level, in eV", "methods_and_checks": ["Plane-wave PAW DFT in VASP 6.6.1, as the difference of total energies with and without a core hole, corrected on a surface for the hole's periodic images. Each functional takes the same structure, which r²SCAN+rVV10 in our DFT code relaxed, mostly from a learned potential's proposal. Each element's binding energies are tied to one measured line, so the functionals' agreement on their size shows little, and it's their changes between members that test them. The runs have a frozen core, and on our test molecules r²SCAN's 2p shifts of Al, Si, P and S were on average 6 to 7% larger than all-electron PySCF's, by up to 0.6 eV, and some metals' were off by as large a share or more. A small shift whose initial- and final-state parts nearly cancel can be off by a larger one. A member with unlike atoms of an element gives the sort that its note names. Unless the quantity names an element, that atom can be of another element from one member to the next, as the one that binds comes first. Outside metals each face has its own zero, its vacuum level, so a change of binding energy between faces includes that of their potentials, and spectra wouldn't show it as it stands. Members can differ in their site and coverage, and their own records have the known errors."], "members": [{"member": "bare GaAs(110)", "note": "2p3/2 of P in PH3, bonded to 3 H, and to Ga of the surface; its sort is unchecked against measurements", "r²SCAN": 136.42, "HSE06": 136.43, "PBEsol": 136.26}, {"member": "bare In₀.₅Ga₀.₅As(110)", "note": "2p3/2 of P in PH3, bonded to 3 H, and to Ga of the surface; its sort is unchecked against measurements", "r²SCAN": 136.24, "HSE06": 136.26, "PBEsol": 136.08}], "agreement": {"margin": 0.1, "all methods": {"on_each_member's_sign": {"agree": 2, "disagree": 0}, "on_each_pair's_order": {"agree": 1, "disagree": 0}}, "HSE06 against r²SCAN": {"on_each_member's_sign": {"agree": 2, "disagree": 0}, "on_each_pair's_order": {"agree": 1, "disagree": 0}, "mean_difference": 0.015, "mean_absolute_difference_as_percent_of_the_mean_size": 0.0, "mean_absolute_difference_in_changes_between_members_as_percent_of_their_mean_size": 5.6}, "PBEsol against r²SCAN": {"on_each_member's_sign": {"agree": 2, "disagree": 0}, "on_each_pair's_order": {"agree": 1, "disagree": 0}, "mean_difference": -0.16, "mean_absolute_difference_as_percent_of_the_mean_size": 0.1, "mean_absolute_difference_in_changes_between_members_as_percent_of_their_mean_size": 0.0}}}, {"quantity": "shift from free PH3's P bonded to 3 H, in eV", "methods_and_checks": ["Plane-wave PAW DFT in VASP 6.6.1, as the difference of total energies with and without a core hole, corrected on a surface for the hole's periodic images. Each functional takes the same structure, which r²SCAN+rVV10 in our DFT code relaxed, mostly from a learned potential's proposal. Each element's binding energies are tied to one measured line, so the functionals' agreement on their size shows little, and it's their changes between members that test them. The runs have a frozen core, and on our test molecules r²SCAN's 2p shifts of Al, Si, P and S were on average 6 to 7% larger than all-electron PySCF's, by up to 0.6 eV, and some metals' were off by as large a share or more. A small shift whose initial- and final-state parts nearly cancel can be off by a larger one. A member with unlike atoms of an element gives the sort that its note names. Unless the quantity names an element, that atom can be of another element from one member to the next, as the one that binds comes first. Outside metals each face has its own zero, its vacuum level, so a change of binding energy between faces includes that of their potentials, and spectra wouldn't show it as it stands. Members can differ in their site and coverage, and their own records have the known errors."], "members": [{"member": "bare GaAs(110)", "note": "2p3/2 of P in PH3, bonded to 3 H, and to Ga of the surface; counted from free PH3's P bonded to 3 H; its sort is unchecked against measurements", "r²SCAN": -0.62, "HSE06": -0.61, "PBEsol": -0.78}, {"member": "bare In₀.₅Ga₀.₅As(110)", "note": "2p3/2 of P in PH3, bonded to 3 H, and to Ga of the surface; counted from free PH3's P bonded to 3 H; its sort is unchecked against measurements", "r²SCAN": -0.8, "HSE06": -0.78, "PBEsol": -0.96}], "agreement": {"margin": 0.1, "all methods": {"on_each_member's_sign": {"agree": 2, "disagree": 0}, "on_each_pair's_order": {"agree": 1, "disagree": 0}}, "HSE06 against r²SCAN": {"on_each_member's_sign": {"agree": 2, "disagree": 0}, "on_each_pair's_order": {"agree": 1, "disagree": 0}, "mean_difference": 0.015, "mean_absolute_difference_as_percent_of_the_mean_size": 2.1, "mean_absolute_difference_in_changes_between_members_as_percent_of_their_mean_size": 5.6}, "PBEsol against r²SCAN": {"on_each_member's_sign": {"agree": 2, "disagree": 0}, "on_each_pair's_order": {"agree": 1, "disagree": 0}, "mean_difference": -0.16, "mean_absolute_difference_as_percent_of_the_mean_size": 22.5, "mean_absolute_difference_in_changes_between_members_as_percent_of_their_mean_size": 0.0}}}, {"quantity": "shift from the substrate's own line, of a surface atom that the species has changed, in eV", "methods_and_checks": ["Plane-wave PAW DFT in VASP 6.6.1, as the difference of total energies with and without a core hole, corrected on a surface for the hole's periodic images. Each functional takes the same structure, which r²SCAN+rVV10 in our DFT code relaxed, mostly from a learned potential's proposal. Each element's binding energies are tied to one measured line, so the functionals' agreement on their size shows little, and it's their changes between members that test them. The runs have a frozen core, and on our test molecules r²SCAN's 2p shifts of Al, Si, P and S were on average 6 to 7% larger than all-electron PySCF's, by up to 0.6 eV, and some metals' were off by as large a share or more. A small shift whose initial- and final-state parts nearly cancel can be off by a larger one. A member with unlike atoms of an element gives the sort that its note names. Unless the quantity names an element, that atom can be of another element from one member to the next, as the one that binds comes first. Outside metals each face has its own zero, its vacuum level, so a change of binding energy between faces includes that of their potentials, and spectra wouldn't show it as it stands. Members can differ in their site and coverage, and their own records have the known errors."], "members": [{"member": "bare GaAs(110)", "note": "2p3/2 of surface Ga bonded to 3 As, and to P of the species; its sort is unchecked against measurements", "r²SCAN": 0.11, "HSE06": 0.11, "PBEsol": 0.12}, {"member": "bare In₀.₅Ga₀.₅As(110)", "note": "2p3/2 of surface Ga bonded to 3 As, and to P of the species; its sort is unchecked against measurements", "r²SCAN": 0.07, "HSE06": 0.07, "PBEsol": 0.08}], "agreement": {"margin": 0.1, "all methods": {"on_each_member's_sign": {"agree": 1, "disagree": 0, "too_close_to_tell": 1}, "on_each_pair's_order": {"agree": 0, "disagree": 0, "too_close_to_tell": 1}}, "HSE06 against r²SCAN": {"on_each_member's_sign": {"agree": 1, "disagree": 0, "too_close_to_tell": 1}, "on_each_pair's_order": {"agree": 0, "disagree": 0, "too_close_to_tell": 1}, "mean_difference": 0.0, "mean_absolute_difference_as_percent_of_the_mean_size": null, "mean_absolute_difference_in_changes_between_members_as_percent_of_their_mean_size": null}, "PBEsol against r²SCAN": {"on_each_member's_sign": {"agree": 1, "disagree": 0, "too_close_to_tell": 1}, "on_each_pair's_order": {"agree": 0, "disagree": 0, "too_close_to_tell": 1}, "mean_difference": 0.01, "mean_absolute_difference_as_percent_of_the_mean_size": null, "mean_absolute_difference_in_changes_between_members_as_percent_of_their_mean_size": null}}}]}